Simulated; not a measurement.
{"material": "amorphous SiO₂/largely crystalline HfO₂ with an oxide layer of 75% Sc and 25% Ag", "family": "dipole layers between amorphous silica and largely crystalline hafnia", "design": {"dopant": "Sc", "codopant": "Ag", "share": 25}, "added_cations_1e14_per_cm2": {"Ag": 1.81, "Sc": 5.44}, "method": "Learned potentials made this structure. NEP89 quenched the two films, and PET-MAD relaxed them, and then, with every mass set to 25 u, melted the middle of the stack at 5000 K, held it at 3200 K for 4.5 ps, cooled it to 1400 K in 9 ps and then to 100 K, and relaxed it. r²SCAN at 500 eV (PAW, Γ point, dipole correction) then relaxed it for up to 12 steps, towards 0.12 eV/Å. Atoms tagged 0 stayed where the potentials put them, and those tagged 2 moved as one body. The undoped stacks' and crystalline oxides' values were calculated beforehand in the DFT code, with the same PAW files. A threshold shift is the vacuum step of a blank, which is the same stack with a layer of HfO₂, less this stack's.", "check_against_measurements": "This method missed its check: for six elements, differences between mean shifts were 0.32 V off, where 0.25 was allowed and predicting no change gives 0.44. That supports a large change's direction, and not its size. The other quantities are unchecked. No measured shift was compared for Ag. Measured with Sc alone, in other stacks: −0.05 V for a whole film of its oxide, with fixed charge taken out (Adachi et al., ECS Transactions 11(4), 157, 2007).", "limits": "There is no silicon channel, gate metal or fixed charge, and the layer was put at the interface by hand. The potentials have no explicit long-range electrostatics. PET-MAD's energies favour large dipoles more than r²SCAN's do, so it probably exaggerates differences between layers. The slab's free faces can set its gap. The melt's height is fixed by an assumed volume for each oxide, which the added thickness mostly repeats.", "note": "This is one small glass. Its step scatters from glass to glass by 0.6 to 1.2 V, depending on the layer, so only the mean of many is a prediction. A state's shares are as the DFT code divides it among the atoms, and another division would give other shares.", "zero_of_the_shifts": "The blank only adds HfO₂ to HfO₂, which should shift nothing, yet its vacuum step lies 0.26 ± 0.05 V from that of the stack with no layer, for an unknown cause. So the zero of these shifts is unsure by about that much, and those from the blank were mostly more negative than the measured ones.", "threshold_shift_of_all_cells_V": {"mean": -0.388, "standard_error": 0.074, "cells": 125, "mean_from_the_stack_with_no_layer": -0.122}, "r2SCAN": {"vacuum_step_hafnia_less_silica_eV": -0.735, "slab_gap_eV": 2.693, "highest_filled_state_shares": {"O": 0.36, "Si": 0.03, "Hf": 0.0, "Sc": 0.0, "Ag": 0.61}, "lowest_empty_state_shares": {"O": 0.55, "Si": 0.42, "Hf": 0.0, "Sc": 0.01, "Ag": 0.03}, "threshold_shift_V": -0.91, "largest_force_left_eV_per_angstrom": 0.217, "dopants": {"Ag": {"effective_coordination_number": 2.67, "oxygen_bond_angstrom": 2.235, "share_of_its_oxygens_on_Si": 1.0, "share_of_its_oxygens_on_Hf": 0.17}, "Sc": {"effective_coordination_number": 4.9, "oxygen_bond_angstrom": 2.085, "share_of_its_oxygens_on_Si": 0.36, "share_of_its_oxygens_on_Hf": 0.55}}, "Si_O_Si_bridges": 41, "oxygens_on_one_Si": 13, "O_O_bonds": 0}, "structure_from_the_learned_potentials": {"cell_angstrom": [10.5, 10.5, 29.0], "elements": "O Si Si O O Si Si O O Si O O Si O O O O O Si O O O O O O O O O Si O O Si O O O Si Si O O O Si O O O Si O O Si O O Si Si Si O Si O O O O Si O O Si Si Si O Si Si O O O O O O Hf O Hf Hf O O O O Hf Hf O Hf O O O O O O Hf Hf O O Hf Hf O O Hf O O Hf Hf O O O O Hf Hf O O Hf O O Hf O O O O O Hf O O Hf O Hf O Hf O O O O Hf O O O Hf O O O O Hf O Sc Sc O O Sc O O Sc Sc O Ag O O Ag Sc O O", "tags": "011101000001011010001111010101010000000011110111101000111001010111011001112211222121221112221211221122122221111211211122121212111222221211221121111111111111111111", "positions_angstrom": [[0.079, 10.281, 7.819], [8.385, 3.067, 11.478], [7.174, 5.671, 10.953], [1.049, 3.82, 9.976], [1.404, 2.57, 7.616], [6.79, 3.449, 9.242], [5.028, 10.358, 7.184], [2.867, 2.865, 5.506], [10.083, 4.404, 7.839], [9.795, 4.608, 6.228], [2.537, 8.238, 8.588], [8.242, 2.97, 9.874], [1.362, 2.436, 5.994], [8.776, 0.112, 16.024], [4.824, 0.084, 11.437], [9.0, 10.304, 5.66], [8.286, 6.914, 10.953], [5.268, 10.115, 8.763], [1.043, 3.939, 8.415], [8.203, 4.44, 5.877], [8.948, 9.007, 9.314], [5.815, 6.306, 11.551], [10.429, 0.633, 12.932], [1.047, 7.252, 10.665], [4.459, 1.349, 6.88], [8.836, 9.376, 11.908], [0.972, 0.906, 5.604], [4.362, 8.173, 10.313], [0.024, 10.211, 6.182], [9.896, 3.308, 11.952], [4.045, 9.175, 6.651], [4.194, 3.24, 14.893], [6.815, 3.069, 7.66], [0.403, 8.743, 5.661], [2.076, 5.134, 8.021], [9.358, 0.05, 8.872], [3.682, 5.298, 8.243], [0.218, 3.483, 5.467], [10.279, 6.094, 5.778], [7.656, 1.917, 5.541], [4.394, 6.686, 10.918], [3.64, 10.192, 16.004], [7.615, 4.443, 11.933], [1.891, 2.556, 12.074], [0.621, 7.326, 6.401], [3.914, 5.575, 9.809], [3.595, 2.083, 13.891], [5.223, 9.565, 10.296], [6.698, 8.998, 10.569], [2.228, 7.192, 6.19], [9.773, 9.317, 16.06], [4.264, 2.882, 6.352], [7.805, 0.562, 6.406], [8.265, 0.832, 7.951], [9.291, 0.479, 11.866], [5.609, 2.821, 10.034], [6.924, 5.119, 9.447], [6.435, 10.212, 6.401], [4.238, 3.925, 7.609], [1.686, 6.648, 12.19], [4.31, 6.599, 7.489], [1.123, 5.155, 12.217], [3.308, 7.849, 7.199], [0.893, 3.687, 11.58], [1.231, 7.57, 9.163], [9.767, 0.72, 10.28], [7.058, 3.302, 6.089], [8.186, 8.519, 10.671], [3.275, 6.622, 12.056], [5.545, 3.432, 5.472], [0.199, 7.421, 7.985], [8.068, 1.575, 12.125], [9.621, 7.299, 19.922], [4.378, 3.704, 19.822], [4.213, 3.712, 22.007], [0.331, 3.715, 23.481], [5.999, 8.927, 19.415], [3.192, 7.376, 18.298], [5.628, 5.467, 21.524], [3.099, 5.462, 21.719], [2.773, 0.211, 23.53], [2.74, 10.124, 13.358], [6.876, 1.961, 23.107], [0.017, 5.497, 19.339], [8.35, 5.462, 21.719], [6.877, 8.96, 23.108], [4.292, 4.781, 14.32], [2.195, 9.257, 18.645], [6.792, 5.212, 17.48], [8.022, 7.21, 23.531], [5.582, 3.715, 23.479], [5.626, 1.965, 21.522], [3.212, 3.49, 18.072], [1.628, 8.959, 23.109], [9.331, 5.6, 17.759], [9.654, 3.745, 19.941], [1.627, 5.461, 23.11], [4.214, 7.212, 22.008], [4.665, 8.853, 17.874], [1.477, 6.918, 19.152], [1.627, 1.961, 23.107], [0.332, 0.215, 23.481], [3.096, 3.402, 16.109], [9.465, 3.712, 22.007], [9.464, 7.213, 22.008], [0.331, 7.216, 23.483], [0.377, 1.966, 21.524], [9.637, 2.005, 17.964], [9.978, 0.199, 19.823], [7.797, 6.991, 17.3], [5.789, 5.32, 19.265], [3.1, 8.961, 21.719], [7.107, 1.669, 17.584], [4.487, 6.317, 15.517], [8.023, 0.21, 23.53], [2.806, 7.162, 16.316], [8.5, 0.283, 18.144], [9.008, 7.9, 15.772], [2.772, 7.209, 23.532], [3.099, 1.964, 21.718], [6.928, 7.086, 19.224], [8.349, 8.962, 21.719], [3.464, 0.195, 17.929], [2.773, 3.711, 23.533], [8.376, 3.259, 15.748], [9.463, 0.213, 22.006], [4.529, 0.143, 19.8], [5.939, 1.908, 19.381], [7.129, 0.19, 19.7], [4.212, 0.212, 22.006], [5.581, 0.216, 23.48], [0.378, 5.466, 21.525], [8.35, 1.963, 21.717], [5.581, 7.215, 23.483], [0.418, 8.795, 19.442], [0.378, 8.965, 21.523], [9.948, 9.196, 17.73], [4.146, 5.489, 17.826], [6.878, 5.461, 23.109], [5.628, 8.965, 21.524], [4.46, 7.212, 19.893], [6.934, 3.638, 19.455], [8.023, 3.711, 23.532], [0.411, 2.193, 19.389], [0.701, 9.586, 15.4], [7.296, 1.711, 15.476], [1.668, 1.185, 13.594], [4.561, 1.936, 17.901], [7.21, 9.088, 17.664], [4.615, 0.366, 13.395], [5.652, 2.741, 15.266], [1.263, 7.546, 13.407], [8.24, 3.687, 17.574], [2.435, 8.733, 14.802], [6.234, 7.184, 16.008], [3.862, 2.683, 11.12], [2.082, 1.618, 18.429], [4.396, 8.019, 14.501], [9.496, 7.797, 13.594], [5.561, 9.164, 15.878], [6.172, 10.494, 14.588], [1.436, 4.053, 18.853]]}, "structure_after_r2SCAN": {"cell_angstrom": [10.5, 10.5, 29.0], "elements": "O Si Si O O Si Si O O Si O O Si O O O O O Si O O O O O O O O O Si O O Si O O O Si Si O O O Si O O O Si O O Si O O Si Si Si O Si O O O O Si O O Si Si Si O Si Si O O O O O O Hf O Hf Hf O O O O Hf Hf O Hf O O O O O O Hf Hf O O Hf Hf O O Hf O O Hf Hf O O O O Hf Hf O O Hf O O Hf O O O O O Hf O O Hf O Hf O Hf O O O O Hf O O O Hf O O O O Hf O Sc Sc O O Sc O O Sc Sc O Ag O O Ag Sc O O", "tags": "011101000001011010001111010101010000000011110111101000111001010111011001112211222121221112221211221122122221111211211122121212111222221211221121111111111111111111", "positions_angstrom": [[0.079, 10.281, 7.819], [8.402, 3.051, 11.527], [7.23, 5.659, 10.939], [1.048, 3.8, 9.965], [1.404, 2.57, 7.616], [6.792, 3.453, 9.244], [5.028, 10.358, 7.184], [2.867, 2.865, 5.506], [10.083, 4.404, 7.839], [9.795, 4.608, 6.228], [2.537, 8.238, 8.588], [8.174, 2.882, 9.938], [1.362, 2.436, 5.994], [9.195, -0.062, 15.613], [5.197, 0.071, 11.462], [9.0, 10.304, 5.66], [8.388, 6.875, 10.987], [5.268, 10.115, 8.763], [1.043, 3.939, 8.415], [8.203, 4.44, 5.877], [9.021, 8.99, 9.308], [5.873, 6.329, 11.473], [10.447, 0.471, 12.888], [1.123, 7.001, 10.616], [4.459, 1.349, 6.88], [8.668, 9.394, 11.862], [0.972, 0.906, 5.604], [4.289, 8.228, 10.413], [0.024, 10.211, 6.182], [9.924, 3.299, 11.931], [4.045, 9.175, 6.651], [4.515, 3.106, 14.423], [6.815, 3.069, 7.66], [0.403, 8.743, 5.661], [2.076, 5.134, 8.021], [9.358, 0.05, 8.872], [3.682, 5.298, 8.243], [0.218, 3.483, 5.467], [10.279, 6.094, 5.778], [7.656, 1.917, 5.541], [4.42, 6.704, 10.922], [4.153, 10.068, 15.549], [7.645, 4.444, 11.946], [1.829, 2.219, 11.877], [0.621, 7.326, 6.401], [3.919, 5.616, 9.796], [3.501, 2.006, 13.782], [5.299, 9.522, 10.286], [6.689, 8.697, 10.262], [2.228, 7.192, 6.19], [10.236, 9.179, 15.64], [4.264, 2.882, 6.352], [7.805, 0.562, 6.406], [8.265, 0.832, 7.951], [9.278, 0.426, 11.856], [5.534, 2.956, 10.001], [7.036, 5.108, 9.426], [6.435, 10.212, 6.401], [4.238, 3.925, 7.609], [1.75, 6.441, 12.147], [4.31, 6.599, 7.489], [1.352, 4.9, 12.27], [3.308, 7.849, 7.199], [0.956, 3.499, 11.55], [1.266, 7.481, 9.146], [9.737, 0.729, 10.282], [7.058, 3.302, 6.089], [8.199, 8.473, 10.612], [3.346, 6.54, 12.096], [5.545, 3.432, 5.472], [0.199, 7.421, 7.985], [8.12, 1.573, 12.236], [10.063, 7.127, 19.496], [4.843, 3.524, 19.431], [4.696, 3.537, 21.597], [0.814, 3.54, 23.071], [6.442, 8.737, 19.0], [3.629, 7.22, 17.926], [6.112, 5.292, 21.114], [3.582, 5.286, 21.309], [3.256, 0.035, 23.119], [3.056, 9.92, 13.086], [7.36, 1.786, 22.697], [0.462, 5.322, 18.92], [8.833, 5.287, 21.309], [7.361, 8.785, 22.697], [4.88, 4.58, 13.798], [2.633, 9.108, 18.224], [7.25, 4.995, 17.095], [8.505, 7.035, 23.121], [6.065, 3.54, 23.069], [6.109, 1.79, 21.112], [3.682, 3.342, 17.738], [2.111, 8.784, 22.698], [9.79, 5.387, 17.324], [10.119, 3.567, 19.534], [2.111, 5.286, 22.699], [4.697, 7.037, 21.598], [5.098, 8.679, 17.456], [1.922, 6.761, 18.788], [2.11, 1.786, 22.697], [0.815, 0.039, 23.07], [3.775, 3.637, 15.789], [9.948, 3.537, 21.597], [9.947, 7.038, 21.597], [0.814, 7.041, 23.073], [0.86, 1.79, 21.113], [10.067, 1.839, 17.534], [10.423, 0.037, 19.407], [8.262, 6.79, 16.9], [6.28, 5.144, 18.884], [3.583, 8.786, 21.309], [7.526, 1.472, 17.128], [4.896, 5.981, 15.221], [8.506, 0.035, 23.12], [3.191, 6.9, 15.989], [8.929, 0.108, 17.722], [9.491, 7.747, 15.376], [3.255, 7.033, 23.122], [3.582, 1.788, 21.308], [7.396, 6.895, 18.814], [8.832, 8.787, 21.309], [3.914, 0.03, 17.492], [3.257, 3.536, 23.122], [8.628, 3.067, 15.242], [9.946, 0.037, 21.596], [4.977, -0.028, 19.366], [6.388, 1.716, 18.958], [7.578, 0.013, 19.282], [4.696, 0.037, 21.596], [6.064, 0.041, 23.07], [0.862, 5.291, 21.114], [8.833, 1.788, 21.307], [6.064, 7.04, 23.072], [0.863, 8.627, 19.028], [0.861, 8.79, 21.113], [10.403, 9.049, 17.312], [4.648, 5.373, 17.527], [7.361, 5.286, 22.698], [6.111, 8.79, 21.114], [4.94, 7.084, 19.505], [7.394, 3.426, 19.044], [8.507, 3.536, 23.121], [0.849, 2.019, 18.958], [1.181, 9.587, 15.048], [7.694, 1.428, 14.958], [1.797, 0.815, 13.462], [4.999, 1.781, 17.467], [7.662, 8.878, 17.264], [4.892, 0.38, 13.469], [5.835, 2.177, 14.48], [1.276, 7.387, 13.309], [8.645, 3.461, 17.098], [2.803, 8.429, 14.402], [6.681, 6.892, 15.624], [3.809, 2.437, 10.998], [2.531, 1.482, 17.963], [4.762, 7.705, 14.232], [9.406, 7.224, 13.241], [6.003, 8.845, 15.489], [6.622, 10.18, 14.258], [1.87, 3.884, 18.429]]}, "run_times": ["melt and quench of 2 cells with the learned potential PET-MAD, 64 runs (162 atoms): 1,986 to 4,595 s each on 4 vCPUs (AMD EPYC, Intel Xeon).", "r²SCAN relaxation, 125 runs (162 atoms): 136 to 668 s each on 16 vCPUs (AMD EPYC, Intel Xeon).", "HSE06 single point, 4 runs (162 atoms): 524 to 683 s each on 16 vCPUs (AMD EPYC)."]}